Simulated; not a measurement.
{"formula": "Cs5Ac2F12", "space_group": "C2/m", "property": "orbital make-up of the electronic states", "method": {"name": "r²SCAN, with Löwdin's projections of the states", "program": "our DFT code", "known_error": "In our tests on 61 crystals, our DFT code and VASP agreed within 0.05 eV on a centre and 1 point on a share nine times in ten, but another choice of orbitals often changes a share by 10 to 60% of itself, and typically moves a centre by 0.1 eV, or by 0.3 for an early metal's d and 0.7 for a metal's p."}, "notes": ["Our DFT code projects the states on free atoms' orbitals, made orthogonal by Löwdin's method, and our own script averages over energy, so counts and shares are approximate.", "A shell's centre is the mean energy of the middle 80% of its filled states, over all its element's atoms, and its marks are the means around their 10% and 90% points. Its count includes its share of the bonds, so a formally empty shell has one too.", "What a shell has below the lowest energy that is counted, as in the 2s bands of N, O and F, is left out, so its count can be short.", "Energies are from the Fermi level, and states are counted down to −12 eV, or −17 for Cs 5p. A shell may have gaps between its marks, so its centre is a mean and needn't be a level. Weight in a distant band can pull a mark far out, and the centre too.", "Densities of states are of both spins, and are converged to about 5%, except beside narrow peaks and in dips. Those at the Fermi level are averaged over about 0.1 eV, so beside a steep edge they take in its tail.", "The empty d shell of Cs isn't projected on, though those of Ca, Sr and Ba are. So the other atoms' figures take in part of that weight, and can read up to about a fifth higher than they would beside one of those three.", "The rest of the states lies in shells that aren't named, such as most elements' outer s, or in no orbital, as between the atoms. Most metals' empty p shells aren't projected on, so their neighbours' counts and shares take in part of that weight.", "The d shell of Ac is wide enough to take in part of the neighbours' states, so its weight in the filled states and at the Fermi level can be too high.", "The f shell of Ac is empty in the free atom, so its count is mixed in from other states, and its weight in the filled states and at the Fermi level depends much on the projection.", "These states are calculated without spin–orbit coupling, which would split Cs 5p.", "The remaining notes are on the crystal's structure and ground state.", "r²SCAN can give a metal moments that are too large, or that the real one lacks, and can choose the wrong order."], "caution": "The crystal's structure or ground state is in some doubt; see the notes after the results.", "structure": {"cell": {"a": 15.102, "b": 8.68, "c": 7.209, "beta": 96.21}, "sites": [["Cs", "2a", 0, 0, 0], ["Cs", "4i", 0.2354, 0, 0.4885], ["Cs", "4i", 0.3645, 0, 0.9894], ["Ac", "4h", 0, 0.256, 0.5], ["F", "4i", 0.0615, 0, 0.6355], ["F", "4i", 0.4828, 0, 0.6872], ["F", "8j", 0.1042, 0.2101, 0.2674], ["F", "8j", 0.1425, 0.2947, 0.6896]], "relaxed_in": "r²SCAN", "starting_structure": "a calculated one from the Alexandria database"}, "values": {"filled_shells": {"Cs 5p": {"electrons_per_atom": 5.9, "centre_eV": -4.93, "lower_mark_eV": -5.4, "upper_mark_eV": -4.0}, "Ac 6d": {"electrons_per_atom": 0.9, "centre_eV": -1.64, "lower_mark_eV": -3.7, "upper_mark_eV": -0.9}, "Ac 5f": {"electrons_per_atom": 0.4, "centre_eV": -1.13, "lower_mark_eV": -3.8, "upper_mark_eV": -0.4}, "F 2p": {"electrons_per_atom": 5.6, "centre_eV": -0.89, "lower_mark_eV": -2.0, "upper_mark_eV": -0.3}}, "states_at_the_fermi_level_per_eV_per_atom": 0.64, "mean_states_per_eV_per_atom_in_ranges_from_the_fermi_level": {"−1.5 to 0 eV": 2.08, "−0.3 to 0 eV": 0.92, "0 to 0.3 eV": 0.16, "0 to 1.5 eV": 0.032}, "shares_at_the_fermi_level_percent": {"F 2p": 92, "Ac 5f": 1, "the rest": 7}, "states_at_the_fermi_level_per_eV_per_atom_of_its_element": {"Ac 6d": 0.003, "Ac 5f": 0.035, "F 2p": 0.93}}, "ground_state": {"method": "r²SCAN", "program": "our DFT code", "energy_above_hull_meV_per_atom": 76, "magnetic_order": "ferromagnetic", "kind_of_order_is_decided_in_this_method": false}, "notes_on_the_results": {"notes": ["Within 1.5 eV of the Fermi level the density of states, per eV and atom and averaged over about 0.1 eV, is highest (3.75) at −0.45 eV. It stays above half of that from −1.03 to −0.28 eV. Within 1.5 eV of the Fermi level it is lowest (0.000) at the upper end of that range.", "The remaining notes are on the crystal's structure and ground state.", "The magnetic order is undecided, since a rougher run with opposed spins, which are slight within the atomic spheres, ended near or below parallel spins and wasn't followed up.", "The crystal's carriers and moments are those of holes in its anions' p bands. A functional without exact exchange spreads such holes too far, and so can a hybrid on the same symmetric structure. A real crystal would probably trap them, on single anions or in bonds between two, and not be a magnetic metal."]}, "run_times": {"this_property": ["Our DFT code, r²SCAN single point with density of states (19 atoms, 5×5×5 k-mesh, 9×9×9 k-mesh for the density of states, spin-polarised): 4.3 min on 16 vCPUs (Intel Xeon)."]}}